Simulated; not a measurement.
{"formula": "C15H17CuN5O", "space_group": "P2_1", "property": "electric field gradients and quadrupole couplings", "method": {"name": "r²SCAN+rVV10", "program": "dft", "known_error": "In our tests on 74 crystals, none a known magnet or with a U, 83 quadrupole couplings lay typically 10% from the measured ones, but small ones can be far off, and in four salts with nearly degenerate d orbitals Fe's Mössbauer splittings were mostly 1.6 to 3 times too large."}, "notes": ["The gradients are for atoms at rest. Vzz is the tensor's principal value of largest size. A coupling is the size of eQVzz/h, for the isotope's tabulated quadrupole moment Q (Stone, IAEA, INDC(NDS)-0833, 2021). A site's number counts its element's sites in the structure's order.", "The gradients are those of the magnetic state, whose order, uneven filling of the orbitals or slight distortion can give a site a gradient or an asymmetry that the structure's symmetry forbids. Where it makes a site's atoms differ, the largest is given. An NQR line leaves out the hyperfine field of that order, which would split it.", "Our tests had no ²H, and no ¹⁴N in a molecule. Where water or a CH₃, NH₃ or NH₄ group turns, a measured coupling is an average, and can be far smaller.", "The remaining notes are on the crystal's structure and ground state.", "r²SCAN makes azides too stable beside N₂. So an azide can seem stable though the real one would release energy by giving off N₂.", "r²SCAN binds monovalent Cu in oxides too weakly against divalent Cu and the metal, by about 0.1 eV for each Cu atom in our test against measurement. So it makes Cu₂O unstable against CuO and Cu, though the real one is stable.", "Without a U, the gap in r²SCAN+rVV10 of a compound with moments on an open d shell can be several times too narrow.", "r²SCAN+rVV10 can choose the wrong magnetic order, or give one to a crystal that really has none."], "caution": "Some of these results are doubtful; see the notes after them.", "values": {"sites": {"Cu": {"Vzz_1e21_V_per_m2": -4.42, "asymmetry": 0.96, "Vzz_axis": "at 86° to its shortest bond (to O)", "isotope": "63Cu", "quadrupole_coupling_size_MHz": 23.5, "highest_NQR_line_MHz": 13.4}, "C1": {"Vzz_1e21_V_per_m2": 2.55, "asymmetry": 0.24}, "C2": {"Vzz_1e21_V_per_m2": 2.84, "asymmetry": 0.4}, "C3": {"Vzz_1e21_V_per_m2": 2.51, "asymmetry": 0.24}, "C4": {"Vzz_1e21_V_per_m2": 3.47, "asymmetry": 0.4}, "C5": {"Vzz_1e21_V_per_m2": 3.12, "asymmetry": 0.83}, "C6": {"Vzz_1e21_V_per_m2": 2.85, "asymmetry": 0.34}, "C7": {"Vzz_1e21_V_per_m2": 2.97, "asymmetry": 0.17}, "C8": {"Vzz_1e21_V_per_m2": 0.55, "asymmetry": 0.66}, "C9": {"Vzz_1e21_V_per_m2": 3.17, "asymmetry": 0.19}, "C10": {"Vzz_1e21_V_per_m2": 2.42, "asymmetry": 0.47}, "C11": {"Vzz_1e21_V_per_m2": 2.83, "asymmetry": 0.13}, "C12": {"Vzz_1e21_V_per_m2": 2.35, "asymmetry": 0.11}, "C13": {"Vzz_1e21_V_per_m2": 2.51, "asymmetry": 0.21}, "C14": {"Vzz_1e21_V_per_m2": 2.82, "asymmetry": 0.16}, "C15": {"Vzz_1e21_V_per_m2": 3.27, "asymmetry": 0.33}, "O": {"Vzz_1e21_V_per_m2": 11.7, "asymmetry": 0.87, "isotope": "17O", "quadrupole_coupling_size_MHz": 7.23, "highest_NQR_line_MHz": 1.95}, "N1": {"Vzz_1e21_V_per_m2": -4.47, "asymmetry": 0.67, "isotope": "14N", "quadrupole_coupling_size_MHz": 2.21, "highest_NQR_line_MHz": 2.03}, "N2": {"Vzz_1e21_V_per_m2": -3.0, "asymmetry": 0.72, "isotope": "14N", "quadrupole_coupling_size_MHz": 1.48, "highest_NQR_line_MHz": 1.38}, "N3": {"Vzz_1e21_V_per_m2": -1.0, "asymmetry": 0.52, "isotope": "14N", "quadrupole_coupling_size_MHz": 0.494, "highest_NQR_line_MHz": 0.434}, "N4": {"Vzz_1e21_V_per_m2": 5.75, "asymmetry": 0.32, "isotope": "14N", "quadrupole_coupling_size_MHz": 2.84, "highest_NQR_line_MHz": 2.36}, "N5": {"Vzz_1e21_V_per_m2": -7.05, "asymmetry": 0.08, "isotope": "14N", "quadrupole_coupling_size_MHz": 3.49, "highest_NQR_line_MHz": 2.69}, "H1": {"Vzz_1e21_V_per_m2": 2.66, "asymmetry": 0.06, "isotope": "2H", "quadrupole_coupling_size_MHz": 0.184, "highest_NQR_line_MHz": 0.141}, "H2": {"Vzz_1e21_V_per_m2": 2.93, "asymmetry": 0.07, "isotope": "2H", "quadrupole_coupling_size_MHz": 0.203, "highest_NQR_line_MHz": 0.156}, "H3": {"Vzz_1e21_V_per_m2": 2.67, "asymmetry": 0.05, "isotope": "2H", "quadrupole_coupling_size_MHz": 0.185, "highest_NQR_line_MHz": 0.141}, "H4": {"Vzz_1e21_V_per_m2": 2.64, "asymmetry": 0.04, "isotope": "2H", "quadrupole_coupling_size_MHz": 0.183, "highest_NQR_line_MHz": 0.139}, "H5": {"Vzz_1e21_V_per_m2": 2.89, "asymmetry": 0.07, "isotope": "2H", "quadrupole_coupling_size_MHz": 0.199, "highest_NQR_line_MHz": 0.153}, "H6": {"Vzz_1e21_V_per_m2": 2.73, "asymmetry": 0.08, "isotope": "2H", "quadrupole_coupling_size_MHz": 0.189, "highest_NQR_line_MHz": 0.145}, "H7": {"Vzz_1e21_V_per_m2": 2.87, "asymmetry": 0.06, "isotope": "2H", "quadrupole_coupling_size_MHz": 0.199, "highest_NQR_line_MHz": 0.152}, "H8": {"Vzz_1e21_V_per_m2": 2.69, "asymmetry": 0.09, "isotope": "2H", "quadrupole_coupling_size_MHz": 0.186, "highest_NQR_line_MHz": 0.143}, "H9": {"Vzz_1e21_V_per_m2": 2.63, "asymmetry": 0.06, "isotope": "2H", "quadrupole_coupling_size_MHz": 0.182, "highest_NQR_line_MHz": 0.139}, "H10": {"Vzz_1e21_V_per_m2": 2.85, "asymmetry": 0.06, "isotope": "2H", "quadrupole_coupling_size_MHz": 0.197, "highest_NQR_line_MHz": 0.151}, "H11": {"Vzz_1e21_V_per_m2": 2.77, "asymmetry": 0.07, "isotope": "2H", "quadrupole_coupling_size_MHz": 0.191, "highest_NQR_line_MHz": 0.147}, "H12": {"Vzz_1e21_V_per_m2": 2.81, "asymmetry": 0.08, "isotope": "2H", "quadrupole_coupling_size_MHz": 0.194, "highest_NQR_line_MHz": 0.149}, "H13": {"Vzz_1e21_V_per_m2": 2.72, "asymmetry": 0.09, "isotope": "2H", "quadrupole_coupling_size_MHz": 0.188, "highest_NQR_line_MHz": 0.145}, "H14": {"Vzz_1e21_V_per_m2": 2.88, "asymmetry": 0.06, "isotope": "2H", "quadrupole_coupling_size_MHz": 0.199, "highest_NQR_line_MHz": 0.152}, "H15": {"Vzz_1e21_V_per_m2": 2.77, "asymmetry": 0.05, "isotope": "2H", "quadrupole_coupling_size_MHz": 0.191, "highest_NQR_line_MHz": 0.146}, "H16": {"Vzz_1e21_V_per_m2": 2.67, "asymmetry": 0.06, "isotope": "2H", "quadrupole_coupling_size_MHz": 0.184, "highest_NQR_line_MHz": 0.141}, "H17": {"Vzz_1e21_V_per_m2": 2.9, "asymmetry": 0.09, "isotope": "2H", "quadrupole_coupling_size_MHz": 0.2, "highest_NQR_line_MHz": 0.155}}}, "structure": {"cell": {"a": 7.95, "b": 6.79, "c": 13.326, "beta": 104.56}, "sites": [["Cu", "2a", 0.0817, -0.0028, 0.3428], ["C", "2a", 0.0472, 0.3439, 0.2204], ["C", "2a", 0.1515, 0.3981, 0.3286], ["C", "2a", 0.148, 0.9731, 0.0404], ["C", "2a", 0.2004, 0.6342, 0.8226], ["C", "2a", 0.2344, 0.299, 0.7555], ["C", "2a", 0.2238, 0.8149, 0.0991], ["C", "2a", 0.2543, 0.127, 0.0221], ["C", "2a", 0.3053, 0.4659, 0.8167], ["C", "2a", 0.3164, 0.2604, 0.4906], ["C", "2a", 0.3464, 0.1351, 0.7516], ["C", "2a", 0.4005, 0.1832, 0.3342], ["C", "2a", 0.4046, 0.8073, 0.1423], ["C", "2a", 0.4311, 0.1258, 0.066], ["C", "2a", 0.4874, 0.4686, 0.8703], ["C", "2a", 0.4814, 0.6407, 0.2004], ["O", "2a", 0.0752, 0.2815, 0.7032], ["N", "2a", 0.0406, 0.6588, 0.7715], ["N", "2a", 0.1124, 0.6345, 0.5584], ["N", "2a", 0.1673, 0.7345, 0.5036], ["N", "2a", 0.2315, 0.8332, 0.4494], ["N", "2a", 0.2527, 0.2258, 0.3786], ["H", "2a", 0.0451, 0.9616, 0.8108], ["H", "2a", 0.0086, 0.9793, 0.009], ["H", "2a", 0.0624, 0.4379, 0.3755], ["H", "2a", 0.1317, 0.3231, 0.1676], ["H", "2a", 0.1449, 0.6937, 0.1147], ["H", "2a", 0.2068, 0.2768, 0.5251], ["H", "2a", 0.198, 0.2498, 0.9729], ["H", "2a", 0.2606, 0.7554, 0.8726], ["H", "2a", 0.2368, 0.5247, 0.328], ["H", "2a", 0.2877, 0.0091, 0.7057], ["H", "2a", 0.3564, 0.1699, 0.2503], ["H", "2a", 0.3962, 0.1363, 0.5257], ["H", "2a", 0.3956, 0.3943, 0.5037], ["H", "2a", 0.3985, 0.5162, 0.2057], ["H", "2a", 0.4595, 0.044, 0.3653], ["H", "2a", 0.4986, 0.3, 0.3545], ["H", "2a", 0.4942, 0.7501, 0.9496]], "relaxed_in": "r²SCAN+rVV10", "starting_structure": "a measured one from the Crystallography Open Database"}, "ground_state": {"method": "r²SCAN+rVV10", "program": "dft", "energy_above_hull_meV_per_atom": 235, "magnetic_order": "ferromagnetic", "kind_of_order_is_decided_in_this_method": false}, "notes_on_the_results": {"notes": ["By Löwdin's projections, Cu's d orbitals hold 9.35 electrons, and dxy + dx²−y² − (dxz + dyz)/2 − dz² is −0.49, with z along the axis of Vzz. These counts move charge from anions to cations, so they compare only between sites with like neighbours, and to about 0.03 electron. A positive imbalance makes Vzz more positive, but uneven p orbitals, which aren't counted, often outweigh it.", "Where the asymmetry is near 1, Vzz's sign and axis say little.", "The remaining notes are on the crystal's structure and ground state.", "Its volume ends 7% smaller than in the measured structure from which it began. The calculation leaves out thermal and zero-point expansion.", "The magnetic order is undecided, since the lowest states are too close to rank with confidence."]}, "run_times": {"this_property": ["r²SCAN+rVV10 single point with electric field gradients (78 atoms, 60 k-points, spin-polarised): 2.5 min on 16 vCPUs (AMD EPYC).", "r²SCAN+rVV10 single point (78 atoms, 60 k-points, spin-polarised): 2.6 min on 16 vCPUs (AMD EPYC).", "Together these used 81 vCPU-minutes."]}}